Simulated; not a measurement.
{"step": "Ir(CH2CHCH2)(CO)2* → Ir(CH2CHCH2)(CO)* + CO*", "face": "Ir(100)", "about": "Part of a network of reactions for the thermal atomic layer deposition of Ir on itself. The slab was cut from the crystal at rev-vdW-DF2's lattice (a = 3.859 Å), and is 7.7 Å thick, with its lowest 60% of atoms held. In rev-vdW-DF2 its surface energy is 22% above that of the lowest face that was tried, (111). In rev-vdW-DF2's tests of this slab with Cl, CO and an adatom, a finer k-mesh than the energies' moved an energy of adsorption by up to 0.009 eV (0.5%), a wider cell (where the site was the same) by 0.02 eV (0.9%), and more held layers by 0.06 eV (3.3%), where the percentages are of those energies' mean size. This face is as it was cut. A real clean Ir(100) takes on a denser, nearly hexagonal top layer, which many adsorbates undo, and which wasn't calculated.", "method": "Plane-wave PAW DFT in our DFT code. rev-vdW-DF2 made the structures and vibrations, from starts that learned potentials proposed, and r²SCAN+rVV10, optB88-vdW and RPBE are single points on those structures. optB88-vdW is close kin to rev-vdW-DF2, so their agreement shows little, and RPBE has no dispersion, so it binds large fragments too weakly. A star marks what is adsorbed. Each fragment is alone in its cell on a clean face, where a film that grows is crowded and rough. Energies are electronic, with no zero-point energy unless they say so. The slab is Ir80, with its lowest 48 atoms held, in a cell of 1.19 nm² by 25 Å, with a dipole correction. Its k-mesh is 2×2 shifted for structures and 3×3 shifted for energies, which are extrapolated from a Gaussian smearing of 0.2 eV. Each energy had a search for lower electronic states. rev-vdW-DF2's also tested for a magnet, and the other methods have spin only where it found one. Wavenumbers are with the slab held still, so by the reduced mass the stretch of a bond to one of its atoms is too low, by up to about half where that atom is much the lighter. Reactants and products are each at their lowest found, and apart, from runs that aren't among those timed here. Atoms count as bonded within 1.22 times the sum of their covalent radii plus 0.1 Å, and hollows of different stacking aren't told apart.", "search": "The learned potential PET-MAD began 18 scans and 40 guesses with the bonds half made, and refined the lowest, which it also tried at 24 other places. Another learned potential climbed from 32 copies of the lowest tops. DFT tried 3 of the lowest paths, and a lower one may exist. Moves between sites and conformers are taken to be faster than the step. One calculator jumped between all these structures, which is the likely cause of any warning on its trajectory's energy.", "known_errors": ["Against 15 barriers of small molecules on Ru, Rh, Ir and NiAl, derived from measurements (three are those of functionals that match molecular beams, one of them RPBE), the mean absolute error was 0.41 eV (46% of the mean size) in rev-vdW-DF2, 0.50 (55%) in r²SCAN+rVV10, 0.35 (39%) in optB88-vdW and 0.16 (18%) in RPBE. On average rev-vdW-DF2 put the 7 from the gas 0.56 eV (77%) too low, the 5 splittings on the surface 0.29 eV (31%) too low and the 3 recombinations 0.28 eV (22%) too high. In rev-vdW-DF2, 29 differences between them of over 0.2 eV (0.87 on average) were 58% off, and 86% had the right sign. So rev-vdW-DF2 missed our pass mark (0.2 eV and 25%, with differences under 50% off and 85% right in sign). RPBE met it. Trends between faces are barely tested. No measured case had a halogen, a precursor or a large ligand, or was on Mo or a silicide.", "In all 26 whole reactions that were checked against tabulated enthalpies (of metal halides, carbonyls and RuO₄), all four methods put the way from the gaseous precursor to the film too far uphill, by a mean 1.6 to 1.9 eV a molecule (47% to 57% of the mean size). Their spread doesn't show this error, and how it's shared among the steps is unknown.", "A random 162 steps were searched again on PET-MAD alone, about three times as hard and from another seed. In rev-vdW-DF2 its top was over 0.1 eV lower (about 14% of a typical barrier) in 24, and that much higher in 11. Only 10 of the lower ones were converged saddles that lead to the products, and those were at most 0.5 eV lower.", "As a test of the program alone, VASP made r²SCAN+rVV10 single points on the same structures for 1099 steps of smaller fragments without spin. Its barriers differed from our DFT code's by a mean 0.004 eV (0.6% of their mean size), and by at most 0.03."], "outcome": "The top is a saddle that was converged on DFT's forces, with a negative curvature along its mode. DFT relaxations from its two sides gave the structures before and after it. Those could stop at 0.05 eV/Å, so either may be a shelf and no true minimum.", "top_above_the_reactants_eV": {"rev-vdW-DF2": 0.07, "r²SCAN+rVV10": 0.03, "optB88-vdW": 0.05, "RPBE": 0.06, "range": "0.04 eV, of values near zero (0.04 eV without RPBE)"}, "reaction_energy_eV": {"rev-vdW-DF2": -0.5, "r²SCAN+rVV10": -0.6, "optB88-vdW": -0.48, "RPBE": -0.51, "range": "0.12 eV, 23% of their mean size (0.12 eV without RPBE)", "signs": "agree"}, "rates": {"about": "By transition-state theory, at kT/h over the highest in free energy of the top and the two sides, with no tunnelling, diffusion or count of equivalent paths. Where two fragments meet, a constant is per site, and is to be multiplied by both coverages. The adsorbate's atoms vibrate harmonically on a rigid slab, with imaginary modes and those under 50 cm⁻¹ raised to that, which understates the entropy of what is loosely bound.", "°C": [200, 300, 400], "forward": {"rev-vdW-DF2_zero_point_change_to_the_top_eV": -0.01, "rev-vdW-DF2_prefactor_over_the_top_at_300_°C_per_s": "5.9e+12", "log10_rate_constant_per_s": {"rev-vdW-DF2": [12.1, 12.3, 12.3], "r²SCAN+rVV10": [12.5, 12.6, 12.6], "optB88-vdW": [12.3, 12.4, 12.5], "RPBE": [12.2, 12.4, 12.4], "range": [0.4, 0.3, 0.3], "range_without_RPBE": [0.4, 0.3, 0.3]}}, "backward": {"rev-vdW-DF2_zero_point_change_to_the_top_eV": 0.02, "rev-vdW-DF2_prefactor_over_the_top_at_300_°C_per_s": "5.4e+12", "log10_rate_constant_per_s": {"rev-vdW-DF2": [6.4, 7.5, 8.3], "r²SCAN+rVV10": [5.7, 7.0, 7.8], "optB88-vdW": [6.8, 7.9, 8.6], "RPBE": [6.4, 7.6, 8.4], "range": [1.1, 0.9, 0.8], "range_without_RPBE": [1.1, 0.9, 0.8]}}}, "in_rev-vdW-DF2": {"apart": {"Ir(CH2CHCH2)(CO)2*": "Ir to 4 Ir; C to 1 Ir (×3)", "Ir(CH2CHCH2)(CO)*": "Ir to 4 Ir; C to 1 Ir (×3)", "CO*": "C to 1 Ir"}, "along_the_path": {"before": {"eV_against_the_top_on_the_structures_mesh": -0.08, "parting_Ir1–C10_Å": 2.08, "bonded": "Ir to 4 Ir; C to 1 Ir (×3)"}, "top": {"eV_against_the_top_on_the_structures_mesh": 0.0, "parting_Ir1–C10_Å": 2.51, "bonded": "Ir to 4 Ir; C to 1 Ir (×3)"}, "after": {"eV_against_the_top_on_the_structures_mesh": -0.03, "parting_Ir1–C10_Å": 2.96, "bonded": "Ir to 4 Ir; C to 1 Ir (×3)"}}, "at_the_top": {"bonds_to_the_slab_Å": {"Ir1–Ir(s)": [2.65, 2.66, 2.7, 2.71], "C2–Ir(s)": [2.11], "C5–Ir(s)": [2.28], "C10–Ir(s)": [1.88]}, "own_bonds_Å": {"C2–C5": 1.49, "Ir1–C7": 2.09, "C5–C7": 1.48, "C10–O11": 1.17, "Ir1–C12": 1.85, "C12–O13": 1.16}, "bader_charge_e": -0.17, "bader_charges_e": {"Ir1": 0.3, "C2": -0.11, "C5": -0.08, "C7": -0.11, "C10": 0.89, "O11": -1.09, "C12": 0.94, "O13": -1.1}, "work_function_eV": {"clean": 5.81, "with_it": 5.42}, "d_band_centre_of_the_bonded_atoms_when_clean_eV": -2.02, "largest_move_of_a_slab_atom_Å": 0.22, "wavenumbers_cm-1": "95i 43 46 64 79 93 112 119 125 186 261 312 380 396 436 465 486 505 508 581 655 692 872 916 971 1021 1046 1092 1154 1291 1378 1385 1919 1982 2924 2939 2977 3003 3013", "structure_Å": "Ir1 0.00 0.00 1.90; C2 1.62 -3.79 2.10; H3 0.78 -4.34 2.55; H4 2.58 -4.20 2.44; C5 1.52 -2.31 2.27; H6 2.46 -1.85 2.60; C7 0.32 -1.78 2.95; H8 0.52 -1.44 3.98; H9 -0.54 -2.47 2.94; C10 1.76 1.78 2.03; O11 2.05 2.08 3.12; C12 -1.23 0.67 3.12; O13 -2.02 1.07 3.87; Ir(s) -1.27 -1.38 0.04; Ir(s) -1.29 1.37 0.02; Ir(s) 1.50 -1.44 0.16; Ir(s) 1.55 1.42 0.20; Ir(s) 1.50 -4.10 0.02"}}, "run_times": ["a search for a fragment's poses with the learned potential PET-MAD (93 atoms): 1,046 s on 16 vCPUs (AMD EPYC).", "a search for a step's saddles with the learned potential PET-MAD (93 atoms): 757 s on 16 vCPUs (AMD EPYC).", "rev-vdW-DF2 search for a saddle and its ends in our DFT code, with the learned potential PET-MAD choosing the steps, 2 runs (93 atoms): 594 to 864 s each on 16 vCPUs (AMD EPYC).", "rev-vdW-DF2 relaxation of a slab in our DFT code (80 atoms): 58 s on 16 vCPUs (Intel Xeon).", "rev-vdW-DF2 single point on a slab in our DFT code, with a search for lower electronic states, 3 runs (80 to 93 atoms): 29 to 641 s each on 16 vCPUs (AMD EPYC).", "r²SCAN+rVV10 single point on a slab in our DFT code, with a search for lower electronic states, 2 runs (80 to 93 atoms): 193 to 282 s each on 16 vCPUs (AMD EPYC, Intel Xeon).", "optB88-vdW single point on a slab in our DFT code, with a search for lower electronic states, 2 runs (80 to 93 atoms): 49 to 218 s each on 16 vCPUs (AMD EPYC, Intel Xeon).", "RPBE single point on a slab in our DFT code, with a search for lower electronic states, 2 runs (80 to 93 atoms): 56 to 178 s each on 16 vCPUs (AMD EPYC, Intel Xeon).", "searches for saddles and their ends with a learned potential, and not DFT (93 atoms): 30 s on one shared H100.", "rev-vdW-DF2 force constants of an adsorbate by finite differences in our DFT code, 3 runs (93 atoms): 679 to 943 s each on 16 vCPUs (AMD EPYC, Intel Xeon)."]}